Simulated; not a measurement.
{"formula": "TlAlF4", "space_group": "C2/c", "property": "Bader charges", "method": {"name": "r²SCAN, with Bader's analysis of the density", "program": "our DFT code", "known_error": "In our tests on over 100 crystals, our DFT code's and VASP's mean charges of an element differed by 0.01 e in the median, and by about 0.3 e at most, in perchlorates, where our DFT code's match a calculation with all the electrons."}, "notes": ["A Bader charge is not an oxidation state: in a salt it's usually smaller, and in an alloy it also counts how the atoms share the space.", "Our own script averages the atoms' charges, and gives any maximum of the density on a bond between two like atoms of a non-metal or metalloid to those atoms.", "The values leave out spin–orbit coupling.", "The remaining notes are on the crystal's structure and ground state.", "Without spin–orbit coupling, the gap in r²SCAN of a halide of Tl or Pb is typically about 10% too narrow.", "With spin–orbit coupling a gap in r²SCAN is usually too narrow, so it needn't be nearer the real one than the gap without."], "values": {"mean_charges_e": {"Tl": 0.89, "Al": 2.65, "F": -0.88}, "mean_basin_volumes_Å3": {"Tl": 26.0, "Al": 3.0, "F": 13.2}}, "structure": {"cell": {"a": 13.588, "b": 5.071, "c": 5.097, "beta": 111.46}, "sites": [["Tl", "4e", 0, 0.2383, 0.25], ["Al", "4c", 0.25, 0.25, 0], ["F", "8f", 0.1126, 0.3133, 0.8568], ["F", "8f", 0.2291, 0.0375, 0.2662]], "relaxed_in": "r²SCAN", "starting_structure": "a calculated one from the Materials Project"}, "ground_state": {"method": "r²SCAN", "program": "our DFT code", "energy_above_hull_meV_per_atom": 0, "magnetic_order": "none"}, "run_times": {"this_property": ["Our DFT code, r²SCAN single point with Bader charges (12 atoms, 243 k-points): 16 s on 4 vCPUs (AMD EPYC)."]}}